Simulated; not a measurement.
{"defect": "O in place of C", "passivant": "H", "place": "2.5 Å into the 4H-SiC from interface 1, 4H-SiC(11-20) under SiO₂", "stack": "SiO₂ on 4H-SiC(11-20)", "series": ["H beside an impurity on one C site of 4H-SiC (at C132) in a stack of SiO₂ on 4H-SiC(11-20), by the impurity"], "model": "The clean cell has 247 atoms and is 10.7 × 10.1 Å in the plane. It repeats 15 Å of 4H-SiC and 11 Å of amorphous SiO₂, with no vacuum. In the plane the 4H-SiC has r²SCAN's lattice constant (a = 3.078 Å). The film is one small, fully bonded network of about 2.2 g/cm³, which stands in for the glass. Interface 1 has seven Si–O, four C–Si and three C–O bonds to the film. Interface 2 has seven Si–O, five C–Si and two C–O bonds to the film. The cell is one of 48 networks that were annealed by switching bonds under a model of springs, with four H atoms on chosen sorts of site. The learned potential PET-MAD relaxed the lowest, and r²SCAN chose among eight for a low energy, a clean gap, a small field in the channel and a usual density. The cell was aged until 47 anneals and pushes with PET-MAD proposed nothing that r²SCAN put 0.01 eV lower. r²SCAN then relaxed its atoms and its period. A real interface has many local structures, and this is only one.", "method": "Plane-wave PAW DFT in our DFT code, with waves that fade out about a cutoff of 510 eV and end at 561, the one k-point (¼, ¼, ¼) and 0.01 eV of Gaussian smearing. The meta-GGA r²SCAN and the screened hybrid HSE06 each relaxed all the atoms, at a fixed lattice. The learned potential PET-MAD, which knows no charge, relaxed 100 starts of the bare defect and 110 with the passivant, and proposed their forms. Rough neutral single points, and then the relaxed states' orbitals, suggested which charges could be stable with the Fermi level between about -0.2 and 3.4 eV on HSE06's scale below. No charge past ±4 was tried, nor past ±2 in a cell that differs from the clean one only by an O atom or an added H. r²SCAN relaxed the likeliest forms, and any that were built by rule, with the charge +2, +1, 0, −1 or −2 when bare and +3, +2, +1, 0 or −1 with the passivant. In each charge that the bare defect or the passivated one held, it also relaxed any new form among the lowest two that another learned potential found from those forms and 32 or more distortions. For the bare and the passivated defect that search had two rounds, whose starts and forms are counted together, repeats included. The second had more and other distortions, and handed up to twice as many forms to r²SCAN. HSE06 relaxed the lowest of them, and further starts. Each charge's lowest state was then solved again with a free spin and a search for lower electronic states. A charge counts only if it stays at the defect, and its periodic images are removed by this study's own solution of Komsa and Pasquarello's model for layered dielectrics. The single points are only of the charges that HSE06 holds. So small a cell can't show a shallow level. A layer's band edges are calculated apart, in the same functional on a k-mesh, and lined up by the potential at its inner atoms. They are the bulk material's, and lack a thin layer's confinement, though a monolayer's are those of the lone sheet. A crystal's have r²SCAN's shift from spin–orbit coupling, which nothing else has, and a glass's lie in the tails of its bands. No energy has vibrations or temperature.", "known_errors": "Against 10 measured activation energies of H₂'s reaction with dangling bonds and of the H's loss, with zero-point terms, HSE06 was 0.35 eV off on average (16% of their size). That missed our marks, but beat predicting no change between like cases. The others' mean misses were: HISS 0.36 eV (17%), r²SCAN 0.39 eV (18%). At the Si and Ge of a channel, its barriers counted from H₂ in the gas were on average 0.33 eV too low (21%), and its energies to free an H atom 0.48 eV too high (18%). Some of the measured barriers count from H₂ dissolved in the oxide, which could move that first error by 0.1 eV (6%) either way. Those are all in Si, SiGe, SiC or SiO₂, and no other material's, passivant's or step's energy was checked. r²SCAN's anharmonic X–H stretches were on average 2.6% from 12 measured ones, some of them on free surfaces. That failed our check, as it did no better between like cases than predicting no change. Against 10 measured levels of dangling bonds at Si and SiC under SiO₂, HSE06 was 0.58 eV off on average (28% of the gap). That failed our check, as it did no better between like cases than predicting no change. On Si its +1/0 levels were on average 0.31 eV too low (28%), and its 0/−1 levels 0.13 eV too high (12%). On SiC those of a C adatom over a second-layer C, which may not be the measured centre, were 2.01 eV too high (62%). On the hollow site, which was tried afterwards, its +1/0 level was 0.43 eV too low (13%), and its 0/−1 level 0.92 eV too high (28%). Against 46 measured levels of main-group defects in bulk crystals, placed in the middle of such stacks' channels, HSE06 gave a value for 43, and was 0.13 eV off on average (7% of the gap). That missed our marks, but beat predicting no change between like cases. Against 24 measured levels of transition metals placed likewise, HSE06 was 0.18 eV off on average (13% of the gap). That passed our check. Against 9 measured levels in insulators, which are less surely assigned, HSE06 gave a value for 7, and was 0.54 eV off on average (8% of the insulator's calculated gap), mostly too low. That missed our marks, but beat predicting no change between like cases. Against 36 measured valence offsets at insulators, HSE06 was 0.73 eV off on average (36% of their size), mostly too low. That missed our marks, but beat predicting no change between like cases. HSE06's isotropic hyperfine couplings were a median of 22% from 9 measured ones. That missed our marks, but beat predicting no change between like cases. A 4×4 k-mesh moved r²SCAN's formation energies of seven defects by up to 0.03 eV (about 1%) in a stack on Si that is 12 Å wide, and a Si vacancy's by 0.18 eV (about 5%) in one of 11 Å. The search for forms had one round unless the method says two, and it can miss a lower one, above all in a glass. After one round, a harder search put some charge over 0.1 eV lower in r²SCAN in 18 of 70 random defects, by 0.55 eV on average (19% of those formation energies) and up to 1.3. After two, a third round did so in 8 of 50 others, by 0.47 eV on average (23% of those formation energies) and up to 1.0. A state with fewer than two unpaired electrons had our DFT code's light search for lower electronic states, and its standard one lowered none of 180 such states. In 139 defects, VASP's r²SCAN levels on the same structures differed by 0.02 eV on average (0.8% of the first layer's HSE06 gap). In 73 cases drawn at random, a wider search from another seed found a passivated form over 0.1 eV lower in r²SCAN for 21, by up to 3.44 eV (74% of its binding energy). In 69 cases, VASP's r²SCAN binding energy on the same structures differed by 0.03 eV on average (0.5%).", "notes": ["The lone interstitial: In HSE06's charge +1 it brings the new bonds Si85–H248 and C104–H248. In HSE06's charge −1 it brings the new bonds Si89–H248, Si101–H248, Si103–H248 and Si121–H248.", "At a level outside the gap of 4H-SiC, one of the two charges would in time give its carrier to those bands. It stays at the defect here, since this thin cell's gap is wider or its own atoms hold it.", "With the passivant: In HSE06 these atoms have left their sites in the clean stack, by up to 2.0 Å: in charge +2, Si153. The energies and levels of such a charge include that rearrangement.", "The interstitial H that some binding energies count from isn't at the named place in every charge. In HSE06 its charge −1 lies 5.3 Å into the 4H-SiC."], "conventions": "Edges, levels and orbitals count from each functional's own valence edge of 4H-SiC, where that layer comes nearest to the bare defect, though a lone interstitial inside that layer counts from the edge at its own place. A built-in field makes that edge vary with depth, which moves any energy that changes the charge. A binding energy is what it takes to remove the passivant, and a reaction energy is negative where passivation gives energy off. An energy at an edge or at mid-gap has the Fermi level there in 4H-SiC, and each defect in its lowest held charge. Atoms keep their numbers in the clean stack, added ones follow those, and z runs across the layers. Each near atom is at its periodic image nearest the defect, so a bond may cross the cell's edge. An IAO charge is an atom's charge in our DFT code's intrinsic atomic orbitals.", "band_edges_eV": {"HSE06": {"4H-SiC": {"valence": 0.0, "conduction": 3.13}, "amorphous SiO₂": {"valence": -2.4, "conduction": 5.07}}, "HISS": {"4H-SiC": {"valence": 0.0, "conduction": 3.67}, "amorphous SiO₂": {"valence": -2.72, "conduction": 5.82}}, "TASK": {"4H-SiC": {"valence": 0.0, "conduction": 2.96}, "amorphous SiO₂": {"valence": -2.22, "conduction": 6.28}}, "r²SCAN": {"4H-SiC": {"valence": 0.0, "conduction": 2.6}, "amorphous SiO₂": {"valence": -1.99, "conduction": 4.37}}, "G₀W₀ from HSE06, in the bulk crystal, on HSE06's scale, with no like correction to the defect's levels": {"known_error": "G₀W₀'s edges aren't shown to be better than the hybrids'. It has no vertex terms or vibrations, its gap of Si is 1.41 eV, or 26% over the 1.12 measured at room temperature, and a start from r²SCAN made seven crystals' gaps 6 to 15% narrower.", "4H-SiC": {"valence": -0.68, "conduction": 3.01}}}, "binding_energy_eV": {"against a free H atom": {"with both in charge +2": {"HSE06": 2.94, "HISS": 3.21, "r²SCAN": 3.22}, "with both in charge +1": {"HSE06": 3.16, "HISS": 3.15, "r²SCAN": 3.08}, "with both in charge 0": {"HSE06": 1.54, "HISS": 1.56, "r²SCAN": 1.56}, "at the valence edge": {"HSE06": 3.16, "HISS": 3.21, "r²SCAN": 3.08}, "at mid-gap": {"HSE06": 2.95, "HISS": 3.05, "r²SCAN": 2.78}, "at the conduction edge": {"HSE06": 2.21, "HISS": 2.46, "r²SCAN": 2.15}}, "against interstitial H, as found at one place 6.8 Å into the 4H-SiC": {"at the valence edge, where HSE06 gives that the charge +1": {"HSE06": 1.49, "r²SCAN": 1.77}, "at mid-gap, where HSE06 gives that the charge +1": {"HSE06": 2.84, "r²SCAN": 2.78}, "at the conduction edge, where HSE06 gives that the charge −1": {"HSE06": 1.05, "r²SCAN": 1.04}}}, "reaction_energy_at_mid-gap_eV": {"exchanging atoms with H₂ molecules": {"HSE06": -0.68, "HISS": -0.79, "r²SCAN": -0.45}}, "effect on the gap of 4H-SiC": {"bare, it has a deep level in the gap; with the passivant, it has a deep level in the gap": ["HSE06", "HISS", "TASK", "r²SCAN"]}, "lowest_held_charges_as_the_Fermi_level_rises_through_that_gap": {"bare": {"HSE06": ["+1", "0"], "HISS": ["+2", "+1", "0"], "TASK": ["+1", "0"], "r²SCAN": ["+1", "0"]}, "passivated": {"HSE06": ["+1", "−1"], "HISS": ["+2", "+1", "−1"], "TASK": ["+1", "−1"], "r²SCAN": ["+1", "−1"]}}, "charge_transition_levels_eV": {"bare": {"+2/+1": {"HSE06": -0.02, "HISS": 0.05, "TASK": -0.74, "r²SCAN": -0.66}, "+1/0": {"HSE06": 1.36, "HISS": 1.74, "TASK": 0.98, "r²SCAN": 1.0}}, "passivated": {"+2/+1": {"HSE06": -0.24, "HISS": 0.12, "TASK": -0.58, "r²SCAN": -0.52}, "+1/0, which are never the lowest together in HSE06": {"HSE06": 2.98, "HISS": 3.33, "TASK": 2.9, "r²SCAN": 2.53}, "+1/−1": {"HSE06": 2.72, "HISS": 3.05, "TASK": 2.44, "r²SCAN": 2.27}, "0/−1, which are never the lowest together in HSE06": {"HSE06": 2.46, "HISS": 2.77, "TASK": 1.98, "r²SCAN": 2.01}}}, "agreement_of_the_functionals": {"spread_of_the_binding_energy_at_mid-gap": "0.27 eV, or 9% of HSE06's binding energy", "all_give_the_reaction_with_the_elements_one_sign": true}, "bare_at_mid-gap_in_HSE06": [{"charge": "0", "net_spin_moment_mu_B": 0, "atoms": [{"atom": "O248", "bonds_angstrom": {"Si121": 1.833, "Si141": 1.84, "Si131": 1.853}, "bond_angles_degrees": [114.8, 117.9, 118.0], "iao_charge": -0.78}, {"atom": "C154", "bonds_angstrom": {"Si153": 1.739, "Si155": 1.753, "Si135": 1.756}, "bond_angles_degrees": [112.2, 119.2, 125.2], "iao_charge": -1.31, "iao_charge_in_the_clean_stack": -0.63}, {"atom": "O241", "bonds_angstrom": {"Si179": 1.626, "Si153": 1.639}, "bond_angles_degrees": [94.2], "iao_charge": -0.94, "iao_charge_in_the_clean_stack": -0.66}], "new_bonds_angstrom": {"Si121–O248": 1.83, "Si131–O248": 1.85, "Si141–O248": 1.84, "Si153–O241": 1.64}, "broken_bonds_angstrom": {"C154–O241": 2.78}, "largest_move_of_a_host_atom_angstrom": {"within 5 Å": 1.34, "beyond": 0.91}, "localised_orbitals": [{"eV": 1.02, "spin": "both", "filling": 1.0, "share_on_the_near_atoms": 0.71, "largest_shares": {"C154": 0.53}}], "included_correction_for_periodic_images_eV": -0.01}], "passivated_in_HSE06": [{"charge": "+2", "net_spin_moment_mu_B": 1, "atoms": [{"atom": "O248", "bonds_angstrom": {"Si141": 1.828, "Si131": 1.836, "Si121": 1.879}, "bond_angles_degrees": [114.9, 115.3, 118.0], "iao_charge": -0.79}, {"atom": "H249", "bonds_angstrom": {"C146": 1.092}, "iao_charge": 0.19}, {"atom": "C154", "bonds_angstrom": {"Si135": 1.809, "Si155": 1.822, "Si153": 1.835}, "bond_angles_degrees": [82.4, 118.3, 158.4], "iao_charge": -0.94, "iao_charge_in_the_clean_stack": -0.63}, {"atom": "C146", "bonds_angstrom": {"H249": 1.092, "Si145": 1.866, "Si133": 1.891, "Si179": 1.918}, "bond_angles_degrees": [98.9, 104.1, 105.9, 106.1, 117.6, 121.2], "iao_charge": -1.04, "iao_charge_in_the_clean_stack": -1.15}, {"atom": "Si153", "bonds_angstrom": {"O241": 1.581, "O213": 1.636, "O243": 1.661, "C154": 1.835}, "bond_angles_degrees": [92.2, 102.1, 105.5, 106.1, 123.2, 129.7], "iao_charge": 1.65, "iao_charge_in_the_clean_stack": 1.29}, {"atom": "O241", "bonds_angstrom": {"Si153": 1.581, "Si179": 1.657}, "bond_angles_degrees": [117.1], "iao_charge": -0.88, "iao_charge_in_the_clean_stack": -0.66}, {"atom": "Si168", "bonds_angstrom": {"O236": 1.583, "O213": 1.611, "O215": 1.742, "C152": 1.845}, "bond_angles_degrees": [87.8, 99.9, 107.1, 110.9, 117.4, 125.2], "iao_charge": 1.67, "iao_charge_in_the_clean_stack": 1.66}, {"atom": "O243", "bonds_angstrom": {"Si153": 1.661, "Si155": 1.673}, "bond_angles_degrees": [92.5], "iao_charge": -0.88, "iao_charge_in_the_clean_stack": -0.89}], "new_bonds_angstrom": {"Si121–O248": 1.88, "Si131–O248": 1.84, "Si141–O248": 1.83, "C146–H249": 1.09, "Si153–O241": 1.58, "Si153–O243": 1.66, "Si168–O215": 1.74}, "broken_bonds_angstrom": {"C146–Si153": 3.15, "C154–O241": 2.72, "Si168–O243": 2.87}, "largest_move_of_a_host_atom_angstrom": {"within 5 Å": 1.98, "beyond": 0.51}, "hirshfeld_spins": {"C154": 0.57}, "hyperfine_couplings_MHz": [{"atom": "C154", "isotope": "C-13", "isotropic": 55.2, "principal_values": [-9.1, -8.0, 182.7]}, {"atom": "Si135", "isotope": "Si-29", "isotropic": 37.2, "principal_values": [35.7, 37.2, 38.7]}, {"atom": "Si153", "isotope": "Si-29", "isotropic": 32.5, "principal_values": [27.5, 33.7, 36.5]}, {"atom": "Si155", "isotope": "Si-29", "isotropic": 30.0, "principal_values": [28.5, 30.3, 31.2]}], "localised_orbitals": [{"eV": 1.2, "spin": "down", "filling": 0.0, "share_on_the_near_atoms": 0.68, "largest_shares": {"C154": 0.53}}], "included_correction_for_periodic_images_eV": 0.36}, {"charge": "+1", "net_spin_moment_mu_B": 0, "atoms": [{"atom": "O248", "bonds_angstrom": {"Si131": 1.852, "Si141": 1.856, "Si121": 1.863}, "bond_angles_degrees": [115.3, 117.3, 117.8], "iao_charge": -0.79}, {"atom": "H249", "bonds_angstrom": {"C154": 1.088}, "iao_charge": 0.18}, {"atom": "C154", "bonds_angstrom": {"H249": 1.088, "Si153": 1.794, "Si155": 1.826, "Si135": 1.845}, "bond_angles_degrees": [89.5, 91.3, 93.8, 114.1, 118.7, 127.1], "iao_charge": -1.1, "iao_charge_in_the_clean_stack": -0.63}, {"atom": "O241", "bonds_angstrom": {"Si153": 1.608, "Si179": 1.647}, "bond_angles_degrees": [93.8], "iao_charge": -0.92, "iao_charge_in_the_clean_stack": -0.66}], "new_bonds_angstrom": {"Si121–O248": 1.86, "Si131–O248": 1.85, "Si141–O248": 1.86, "Si153–O241": 1.61, "C154–H249": 1.09}, "broken_bonds_angstrom": {"C154–O241": 2.83}, "largest_move_of_a_host_atom_angstrom": {"within 5 Å": 1.25, "beyond": 0.9}, "included_correction_for_periodic_images_eV": 0.09, "near_atoms_angstrom": {"H249": [-0.29, 0.73, 0.46], "O248": [0.22, -1.07, -0.34], "Si121": [-0.83, -0.33, -1.69], "Si141": [1.9, -0.3, -0.13], "C154": [-0.67, 1.45, 1.18], "C142": [1.81, 1.57, -0.11], "C122": [-0.84, 1.55, -1.63], "Si153": [-1.07, 0.11, 2.3], "O213": [0.26, -0.74, 2.69], "Si155": [0.97, 2.21, 1.47], "Si135": [-1.77, 2.2, -0.1], "Si123": [0.92, 2.21, -1.63], "Si131": [0.07, -2.9, -0.06], "C114": [-2.57, -0.95, -1.53], "C146": [-2.58, -0.83, 1.64], "C152": [2.7, -0.89, 1.42], "C100": [0.07, -0.95, -3.16], "C120": [2.75, -0.95, -1.63], "O243": [1.69, 1.44, 2.74], "O241": [-1.76, 0.63, 3.65], "Si179": [-3.25, 0.04, 3.25]}}, {"charge": "0", "net_spin_moment_mu_B": 1, "atoms": [{"atom": "O248", "bonds_angstrom": {"Si141": 1.69, "Si121": 1.695}, "bond_angles_degrees": [130.0], "iao_charge": -0.86}, {"atom": "H249", "bonds_angstrom": {"C154": 1.09}, "iao_charge": 0.2}, {"atom": "Si131", "bonds_angstrom": {"C118": 1.877, "C138": 1.889, "C150": 1.9}, "bond_angles_degrees": [109.5, 113.5, 117.8], "iao_charge": 0.77, "iao_charge_in_the_clean_stack": 1.05}, {"atom": "C154", "bonds_angstrom": {"H249": 1.09, "Si153": 1.793, "Si155": 1.827, "Si135": 1.845}, "bond_angles_degrees": [88.3, 91.0, 93.4, 114.0, 119.2, 126.7], "iao_charge": -1.12, "iao_charge_in_the_clean_stack": -0.63}, {"atom": "O241", "bonds_angstrom": {"Si153": 1.616, "Si179": 1.646}, "bond_angles_degrees": [93.5], "iao_charge": -0.93, "iao_charge_in_the_clean_stack": -0.66}], "new_bonds_angstrom": {"Si121–O248": 1.69, "Si141–O248": 1.69, "Si153–O241": 1.62, "C154–H249": 1.09}, "broken_bonds_angstrom": {"C154–O241": 2.83}, "largest_move_of_a_host_atom_angstrom": {"within 5 Å": 1.25, "beyond": 0.89}, "hirshfeld_spins": {"Si131": 0.41, "O248": 0.08}, "hyperfine_couplings_MHz": [{"atom": "Si131", "isotope": "Si-29", "isotropic": -508.0, "principal_values": [-640.2, -443.6, -440.4]}, {"atom": "O248", "isotope": "O-17", "isotropic": -151.3, "principal_values": [-167.5, -143.2, -143.1]}, {"atom": "Si149", "isotope": "Si-29", "isotropic": -62.4, "principal_values": [-69.4, -59.7, -58.0]}, {"atom": "C150", "isotope": "C-13", "isotropic": 30.1, "principal_values": [25.7, 26.4, 38.4]}], "localised_orbitals": [{"eV": 2.18, "spin": "up", "filling": 1.0, "share_on_the_near_atoms": 0.55, "largest_shares": {"Si131": 0.38, "O248": 0.1, "C150": 0.07}}], "included_correction_for_periodic_images_eV": 0.0}, {"charge": "−1", "net_spin_moment_mu_B": 0, "atoms": [{"atom": "O248", "bonds_angstrom": {"Si141": 1.638, "Si121": 1.652}, "bond_angles_degrees": [136.9], "iao_charge": -0.9}, {"atom": "H249", "bonds_angstrom": {"Si131": 1.467}, "iao_charge": -0.15}, {"atom": "C154", "bonds_angstrom": {"Si153": 1.741, "Si155": 1.76, "Si135": 1.76}, "bond_angles_degrees": [112.2, 120.1, 125.1], "iao_charge": -1.31, "iao_charge_in_the_clean_stack": -0.63}, {"atom": "O241", "bonds_angstrom": {"Si179": 1.628, "Si153": 1.65}, "bond_angles_degrees": [93.7], "iao_charge": -0.95, "iao_charge_in_the_clean_stack": -0.66}], "new_bonds_angstrom": {"Si121–O248": 1.65, "Si131–H249": 1.47, "Si141–O248": 1.64, "Si153–O241": 1.65}, "broken_bonds_angstrom": {"C154–O241": 2.79}, "largest_move_of_a_host_atom_angstrom": {"within 5 Å": 1.32, "beyond": 0.89}, "included_correction_for_periodic_images_eV": 0.1}], "hydrogen's_vibrations_in_r²SCAN": {"charge": "+1", "stretches_with_only_that_bond's_atoms_moving_per_cm": [{"bond": "C154–H249", "length_angstrom": 1.087, "with_H": {"harmonic": 3126, "anharmonic_fundamental": 3020}, "with_D": {"harmonic": 2295, "anharmonic_fundamental": 2237}}], "harmonic_modes_of_its_H_with_all_other_atoms_held_per_cm": [973, 1060, 3033], "their_zero_point_energy_eV": {"H": 0.314, "D": 0.222}}, "higher_forms_with_the_passivant": {"charge +2": {"r²SCAN": [{"eV_higher": 0.43, "net_spin_moment_mu_B": 1, "new_bonds_angstrom": {"Si121–O248": 1.9, "Si131–O248": 1.83, "Si141–O248": 1.84, "Si153–O241": 1.58, "Si153–O243": 1.66, "C154–H249": 1.09, "Si168–O215": 1.75}, "broken_bonds_angstrom": {"C146–Si153": 3.24, "C154–O241": 2.79, "Si168–O243": 2.92}}, {"eV_higher": 0.92, "net_spin_moment_mu_B": 1, "new_bonds_angstrom": {"Si121–O248": 1.87, "Si131–O248": 1.88, "Si141–O248": 1.85, "C146–H249": 1.11, "Si153–O241": 1.58}, "broken_bonds_angstrom": {"C154–O241": 2.77}}, {"eV_higher": 1.0, "net_spin_moment_mu_B": 1, "new_bonds_angstrom": {"Si121–O248": 1.89, "Si131–O248": 1.88, "Si141–O248": 1.83, "C146–H249": 1.1, "Si153–O241": 1.64}, "broken_bonds_angstrom": {"C146–Si179": 2.98, "C154–O241": 2.76}}, {"eV_higher": 3.69, "net_spin_moment_mu_B": 1, "new_bonds_angstrom": {"Si131–O248": 1.82, "Si133–H249": 1.83, "Si141–O248": 1.86, "C146–H249": 1.12, "Si153–O248": 1.74}}]}, "charge +1": {"r²SCAN": [{"eV_higher": 0.93, "net_spin_moment_mu_B": 0, "new_bonds_angstrom": {"Si121–O248": 1.87, "Si131–O248": 1.84, "Si141–O248": 1.83, "C146–H249": 1.1, "Si153–O241": 1.6, "Si153–O243": 1.69, "Si168–O215": 1.76}, "broken_bonds_angstrom": {"C146–Si153": 3.13, "C154–O241": 2.76, "Si168–O243": 2.74}}, {"eV_higher": 1.25, "net_spin_moment_mu_B": 0, "new_bonds_angstrom": {"Si121–O248": 1.85, "Si131–O248": 1.86, "Si141–O248": 1.84, "C146–H249": 1.1, "Si153–O241": 1.57}, "broken_bonds_angstrom": {"C146–Si153": 2.73, "C154–O241": 2.86}}, {"eV_higher": 1.46, "net_spin_moment_mu_B": 0, "new_bonds_angstrom": {"Si121–O248": 1.86, "Si131–O248": 1.86, "Si141–O248": 1.84, "Si153–O241": 1.63, "O213–H249": 0.98}, "broken_bonds_angstrom": {"C154–O241": 2.84}}, {"eV_higher": 2.78, "net_spin_moment_mu_B": 0, "new_bonds_angstrom": {"Si121–O248": 1.78, "Si131–H249": 1.45, "Si141–O248": 1.75, "Si153–O248": 1.82, "Si153–H249": 1.73}}, {"eV_higher": 2.95, "net_spin_moment_mu_B": 0, "new_bonds_angstrom": {"Si121–H249": 1.48, "Si131–O248": 1.71, "Si141–O248": 2.01, "Si141–H249": 1.8, "Si153–O248": 1.71}}, {"eV_higher": 3.15, "net_spin_moment_mu_B": 0, "new_bonds_angstrom": {"Si121–O248": 1.67, "Si131–H249": 1.44, "Si141–O248": 1.65, "Si153–O241": 1.64}, "broken_bonds_angstrom": {"C154–O241": 2.56}}]}, "charge 0": {"r²SCAN": [{"eV_higher": 0.37, "net_spin_moment_mu_B": 1, "new_bonds_angstrom": {"Si121–O248": 1.66, "Si131–H249": 1.45, "Si141–O248": 1.64, "Si153–O241": 1.64}, "broken_bonds_angstrom": {"C154–O241": 2.71}}, {"eV_higher": 1.1, "net_spin_moment_mu_B": 1, "new_bonds_angstrom": {"Si121–O248": 1.69, "Si141–O248": 1.67, "C146–H249": 1.1, "Si153–O241": 1.61, "Si153–O243": 1.69, "Si168–O215": 1.76}, "broken_bonds_angstrom": {"C146–Si153": 3.1, "C154–O241": 2.77, "Si168–O243": 2.7}}, {"eV_higher": 1.27, "net_spin_moment_mu_B": 1, "new_bonds_angstrom": {"Si121–O248": 1.86, "Si131–O248": 1.89, "Si141–O248": 1.81, "C146–H249": 1.08, "Si153–O241": 1.62}, "broken_bonds_angstrom": {"C146–Si179": 2.9, "C154–O241": 2.84}}, {"eV_higher": 1.39, "net_spin_moment_mu_B": 1, "new_bonds_angstrom": {"Si121–O248": 1.69, "Si141–O248": 1.68, "C146–H249": 1.11, "Si153–O241": 1.57}, "broken_bonds_angstrom": {"C146–Si153": 2.65, "C154–O241": 2.87}}, {"eV_higher": 1.45, "net_spin_moment_mu_B": 1, "new_bonds_angstrom": {"Si131–O248": 1.71, "Si141–O248": 1.72, "C146–H249": 1.11, "Si153–O241": 1.57}, "broken_bonds_angstrom": {"C146–Si153": 2.67, "C154–O241": 2.86}}, {"eV_higher": 1.87, "net_spin_moment_mu_B": 1, "new_bonds_angstrom": {"Si121–O248": 1.84, "Si131–O248": 1.85, "Si141–O248": 1.85, "C146–H249": 1.09, "Si153–O241": 1.65}, "broken_bonds_angstrom": {"Si133–C146": 2.88, "C154–O241": 2.8}}, {"eV_higher": 3.0, "net_spin_moment_mu_B": 1, "new_bonds_angstrom": {"Si121–O248": 2.02, "Si131–H249": 1.45, "Si141–O248": 1.71, "Si153–O248": 1.75, "Si153–H249": 1.81}}]}, "charge −1": {"r²SCAN": [{"eV_higher": 1.01, "net_spin_moment_mu_B": 0, "new_bonds_angstrom": {"Si121–O248": 1.67, "Si141–O248": 1.66, "Si153–O241": 1.62, "C154–H249": 1.09}, "broken_bonds_angstrom": {"C154–O241": 2.85}}, {"eV_higher": 2.04, "net_spin_moment_mu_B": 0, "new_bonds_angstrom": {"Si131–O248": 1.69, "Si141–O248": 1.69, "C146–H249": 1.11, "Si153–O241": 1.58}, "broken_bonds_angstrom": {"C146–Si153": 2.64, "C154–O241": 2.86}}, {"eV_higher": 2.27, "net_spin_moment_mu_B": 0, "new_bonds_angstrom": {"Si121–O248": 1.7, "Si131–O248": 1.69, "C146–H249": 1.11, "Si153–O241": 1.57}, "broken_bonds_angstrom": {"C146–Si153": 2.58, "C154–O241": 2.89}}, {"eV_higher": 2.31, "net_spin_moment_mu_B": 0, "new_bonds_angstrom": {"Si121–O248": 1.85, "Si131–O248": 1.84, "Si141–O248": 1.84, "C146–H249": 1.09, "Si153–O241": 1.66}, "broken_bonds_angstrom": {"Si133–C146": 3.04, "C154–O241": 2.8}}, {"eV_higher": 3.51, "net_spin_moment_mu_B": 0, "new_bonds_angstrom": {"Si131–O248": 2.1, "Si131–H249": 1.53, "Si141–O248": 1.72, "Si153–O248": 1.71}}]}}, "run_times": ["r²SCAN relaxation in our DFT code, 94 runs (247 to 248 atoms): 31 to 695 s each on 16 vCPUs (AMD EPYC, Intel Xeon, Intel Xeon 6975P-C, Intel Xeon Platinum 8488C).", "search of the defect's forms with the learned potential PET-MAD, 6 runs (247 to 248 atoms): 477 to 1,382 s each on 16 vCPUs (AMD EPYC).", "r²SCAN single point with a search for lower states in our DFT code, 16 runs (247 to 248 atoms): 78 to 1,071 s each on 16 vCPUs (AMD EPYC, Intel Xeon).", "r²SCAN rough single points on the proposed forms in our DFT code, 20 runs (247 to 248 atoms): 19 to 226 s each on 16 vCPUs (AMD EPYC, Intel Xeon).", "relaxations with a learned potential, and not DFT, 27 runs (247 to 248 atoms): 4 to 23 s each on one shared H100.", "r²SCAN relaxation in our DFT code, 16 runs (247 to 248 atoms): 9 to 26 s each on one H100.", "r²SCAN single point with a search for lower states in our DFT code, 5 runs (247 to 248 atoms): 11 to 25 s each on one H100.", "HSE06 relaxation in our DFT code (247 atoms): 183 s on 16 vCPUs (AMD EPYC).", "HSE06 single point with a search for lower states in our DFT code, 2 runs (247 to 248 atoms): 27 to 29 s each on one H200.", "HSE06 relaxation in our DFT code, 13 runs (247 to 248 atoms): 13 to 27 s each on one H100.", "HSE06 single point with a search for lower states in our DFT code, 9 runs (247 to 248 atoms): 26 to 30 s each on one H100.", "HISS single point with a search for lower states in our DFT code, 7 runs (247 to 248 atoms): 40 to 79 s each on one H100.", "HISS single point with a search for lower states in our DFT code (247 atoms): 47 s on one H200.", "TASK single point with a search for lower states in our DFT code, 7 runs (247 to 248 atoms): 10 to 15 s each on one H100.", "TASK single point with a search for lower states in our DFT code (247 atoms): 69 s on 16 vCPUs (AMD EPYC).", "r²SCAN displacements of hydrogen in our DFT code (248 atoms): 348 s on 16 vCPUs (Intel Xeon).", "HSE06 relaxation in our DFT code, 4 runs (248 atoms): 12 to 24 s each on one H200."]}